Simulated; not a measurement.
{"formula": "YRuRhP2", "space_group": "I-4m2", "property": "Bader charges", "method": {"name": "r²SCAN, with Bader's analysis of the density", "program": "our DFT code", "known_error": "In our tests on over 100 crystals, our DFT code's and VASP's mean charges of an element differed by 0.01 e in the median, and by about 0.3 e at most, in perchlorates, where our DFT code's match a calculation with all the electrons."}, "notes": ["A Bader charge is not an oxidation state: in a salt it's usually smaller, and in an alloy it also counts how the atoms share the space.", "Our own script averages the atoms' charges, and gives any maximum of the density on a bond between two like atoms of a non-metal or metalloid to those atoms.", "Electrons between the atoms, as in an electride, count as an atom's unless the density has a maximum there."], "values": {"mean_charges_e": {"Y": 1.75, "Ru": -0.26, "Rh": -0.42, "P": -0.53}, "mean_basin_volumes_Å3": {"Y": 14.1, "Ru": 16.0, "Rh": 16.0, "P": 15.4}}, "structure": {"cell": {"a": 3.982, "c": 9.711}, "sites": [["Y", "2a", 0, 0, 0], ["Ru", "2c", 0, 0.5, 0.25], ["Rh", "2d", 0, 0.5, 0.75], ["P", "4e", 0, 0, 0.3821]], "relaxed_in": "r²SCAN", "starting_structure": "a calculated one from the Alexandria database"}, "ground_state": {"method": "r²SCAN", "program": "our DFT code", "energy_above_hull_meV_per_atom": 42, "magnetic_order": "none"}, "run_times": {"this_property": ["Our DFT code, r²SCAN single point with Bader charges (5 atoms, 1,125 k-points): 16 s on 4 vCPUs (AMD EPYC)."]}}